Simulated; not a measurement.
{"material": "amorphous Sb₃₂Ge₇Se₆₁", "nominal_atomic_percent": {"Ge": 7.0, "Sb": 32.0, "Se": 61.0}, "how_its_cells_were_made": "A learned potential (a NEP) cooled 6 melts of about 100 atoms (starting temperature 1200 K) at 0.7 K/ps, under 0.3 GPa, and another, PET-MAD, annealed them. VASP, in r²SCAN+rVV10 without spin, then relaxed each glass's atoms and volume at 0 K. The melts were cooled under a load, which was chosen to bring six trial glasses near their measured densities. So fast a quench leaves more disorder than a real glass has, and the composition may really crystallise or unmix.", "cell": "Number 1 of 6. One cell's values scatter about the glass's.", "atoms_in_the_cell": {"Ge": 7, "Sb": 32, "Se": 61}, "structure": {"method": "A learned potential's quench, last relaxed in r²SCAN+rVV10 by our DFT code.", "cubic_cell_side_angstrom": 14.553, "positions_angstrom": {"Ge": [[3.83, 11.24, 11.79], [0.71, 12.22, 1.42], [6.77, 12.09, 6.0], [4.85, 7.82, 3.11], [1.84, 7.57, 3.91], [11.8, 1.56, 4.58], [12.18, 5.21, 0.14]], "Sb": [[5.88, 4.24, 9.27], [8.6, 6.82, 0.58], [6.89, 6.38, 12.77], [3.51, 5.52, 12.39], [1.92, 8.63, 9.99], [6.35, 2.4, 13.54], [9.34, 8.67, 3.98], [10.49, 8.85, 11.01], [12.14, 3.37, 10.28], [13.81, 2.75, 1.91], [0.58, 3.74, 8.11], [0.81, 0.21, 3.88], [9.43, 10.66, 7.5], [3.39, 6.72, 7.15], [14.34, 6.25, 11.76], [9.4, 12.83, 3.16], [0.43, 11.13, 4.84], [2.89, 12.26, 8.51], [2.09, 1.73, 13.11], [3.91, 10.83, 0.58], [13.36, 7.99, 6.12], [5.88, 1.03, 3.14], [10.99, 13.5, 10.52], [8.19, 7.11, 8.44], [12.1, 13.39, 14.08], [9.73, 3.4, 2.34], [2.78, 3.28, 2.41], [11.07, 10.07, 0.34], [13.11, 0.54, 7.69], [4.74, 0.98, 6.99], [6.57, 4.31, 5.3], [5.17, 0.02, 10.85]], "Se": [[1.6, 4.24, 13.6], [4.52, 12.76, 6.2], [6.95, 1.29, 5.49], [10.48, 10.95, 4.59], [11.12, 8.15, 2.1], [11.56, 14.13, 5.8], [1.81, 7.47, 12.87], [5.33, 3.7, 2.85], [12.8, 4.88, 8.25], [1.69, 5.71, 5.39], [8.04, 1.33, 1.71], [3.37, 1.29, 0.79], [2.14, 5.45, 9.33], [8.36, 13.04, 7.44], [3.0, 6.72, 1.99], [6.54, 1.12, 8.91], [7.22, 9.78, 6.4], [13.21, 10.53, 6.64], [4.69, 9.44, 13.03], [9.71, 6.41, 10.44], [8.38, 9.85, 9.86], [13.18, 13.04, 9.23], [14.18, 8.38, 3.61], [8.23, 5.45, 2.9], [3.88, 12.95, 13.41], [12.05, 11.63, 12.19], [10.89, 1.53, 8.89], [1.99, 9.05, 7.4], [11.88, 1.0, 2.25], [12.71, 5.05, 2.47], [6.38, 8.83, 1.75], [7.59, 4.02, 11.82], [0.12, 13.85, 14.31], [5.08, 5.51, 14.42], [13.06, 3.18, 13.89], [9.95, 4.89, 13.99], [14.53, 2.31, 10.24], [4.22, 2.43, 11.72], [10.78, 7.43, 5.81], [13.89, 2.59, 4.92], [12.87, 7.26, 13.69], [10.05, 3.11, 4.91], [1.6, 11.13, 10.95], [11.57, 0.7, 12.34], [9.23, 9.09, 13.27], [2.51, 12.86, 2.8], [2.73, 0.17, 9.26], [6.86, 12.47, 3.64], [8.1, 4.42, 7.92], [7.35, 0.33, 12.49], [0.82, 13.5, 6.15], [5.12, 11.57, 9.79], [5.78, 6.93, 9.42], [13.4, 12.03, 2.89], [1.36, 10.19, 0.41], [2.79, 1.74, 4.54], [5.72, 6.86, 5.15], [9.01, 11.54, 0.94], [3.41, 9.35, 4.29], [4.46, 3.87, 6.88], [13.92, 8.3, 10.18]]}}, "density": {"method": "The volume that VASP's r²SCAN+rVV10 gave after the learned potential's quench.", "known_error": "It was about 4% under the measured density in 32 chalcogenide glasses and films.", "g_per_cm3": 4.97}, "thermal_conductivity": {"method": "Calculated by the harmonic theory of Allen and Feldman, in r²SCAN+rVV10 without spin, by our plane-wave PAW DFT code. That relaxed the cell's atoms again at its volume, to 0.003 eV/Å, and found its force constants by perturbation theory, at 300 eV and Γ. They were interpolated to 4×4×4 wavevectors, with the long-ranged forces of the Born charges. A mode's diffusivity sums its couplings to the others by the heat flux, and we gave that sum's delta function a Gaussian's standard deviation of 0.35 meV, which is four spacings of the lower half of the modes. The modes have Bose–Einstein statistics, and the structure is frozen at every temperature. Anharmonicity, the long free paths of sound waves, any electrons' heat and a film's interfaces are left out.", "known_error": "It usually reads low, and it failed its check on changes. For about 35 chalcogenide glasses and films at room temperature, it gave a median of about 0.75 of the measured value, and 0.6 to 1.15 for eight in ten. Most bulk selenides read about 0.7, as did Ge₂Sb₂Te₅, the best-measured film, while one laboratory's films and two Te-rich glasses mostly read high. It followed the changes among bulk Ge–Ga–Se glasses, but among like tellurides it did worse than assuming none. Other temperatures are unchecked, and many such glasses soften or crystallise below 600 K.", "at_300_k_w_per_m_k": 0.162, "along_x_y_and_z_at_300_k_w_per_m_k": [0.128, 0.162, 0.195], "by_temperature_w_per_m_k": {"100 K": 0.144, "150 K": 0.154, "200 K": 0.159, "250 K": 0.161, "300 K": 0.162, "400 K": 0.163, "500 K": 0.164, "600 K": 0.164}}, "dielectric_response": {"method": "Perturbation theory in r²SCAN+rVV10 by our DFT code, on one shifted k-point, with the ions' part from the harmonic modes at Γ. One soft mode can dominate that part in a cell.", "known_error": "These weren't checked against measurements, and defect levels in a quenched cell's gap can inflate them. In 99 chalcogenide cells the electronic constant was a median 6% above that of a method in VASP, and the static one 9%. In this cell, the program warned that the k-points may be too few for this response.", "electronic_dielectric_constant": 9.7, "static_dielectric_constant": 23.7, "mean_born_charges_e": {"Ge": 2.54, "Sb": 3.18, "Se": -1.96}}, "run_times": ["r²SCAN+rVV10 relaxation, perturbation theory with a field and Allen–Feldman sums in our DFT code (100 atoms): 1,077 s on 16 vCPUs (AMD EPYC)."]}